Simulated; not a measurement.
{"material": "amorphous Si₈₆B₁₄ oxynitride with 79% N", "family": "silicate glasses and oxynitrides", "design": {"base": "Si", "second": "B", "second_percent": 14, "third": null, "third_percent": 0, "fourth": null, "fourth_percent": 0, "nitrogen": 79}, "nominal_atomic_percent": {"B": 5.87, "N": 45.86, "O": 12.19, "Si": 36.08}, "method": "One cell of this glass, which learned potentials quenched from the melt and DFT then relaxed. One cell's values scatter about the glass's. Springs kept the hot anions from pairing. So fast a quench leaves more disorder than a real glass has, and the composition may really crystallise or unmix. VASP then calculated the cells in r²SCAN+rVV10 at one k-point, without spin. A learned potential proposes how the ions follow a strain or a field, and directions in which it slides are pinned. That can leave one cell's modulus a fifth too high. The moduli are Voigt's averages, an upper bound. Neighbours are counted within 1.32 times the cation's usual distance to its three nearest anions, and their means are over the cations. The mean bond length averages each kind of bond's median. The formation energy is from the elements' crystals and molecules, with no correction. The electrons' responses are plain r²SCAN's. The spectrum is of independent electrons on a finer mesh, with the empty bands raised by HSE06's shift. Tauc's line is fitted where α is 30,000 to 200,000 per cm, and no gap is given where it ends well below the cells' lowest transitions. The index is at 633 nm, from ε∞ in a finite field, with that spectrum's dispersion.", "check_against_measurements": {"summary": "Against measurements on dense films and bulk glasses of oxides and oxynitrides, this method's mean error, and its root-mean-square error in a change, were: density 1% low and 5% (45 cases); Young's modulus 18% low and 21% (29 cases); index 1% high and 3% (34 cases); dielectric constant κ 3% low and 37% (76 cases); Tauc gap 13% low and 23% (31 cases, and 1 with no value). Over amorphous materials of all sorts, they were 1% high and 2% for 50 bond lengths, and 1% high and 13% for 53 coordination numbers. No formation energy or thermal conductivity was compared.", "properties": {"density": {"bar": "met", "least_change_taken_as_resolved": "12%"}, "Young's modulus": {"bar": "missed, with an error in a change of 21% (23% among films), against a bar of 11% and 64% for predicting no change", "least_change_taken_as_resolved": "26%"}, "refractive index": {"bar": "missed, with an error in a change of 4.1% among films, against a bar of 3.5% and 19% for predicting no change", "least_change_taken_as_resolved": "7%"}, "dielectric constant κ": {"bar": "missed, with an error in a change of 37% (45% among films), against a bar of 15% and 90% for predicting no change", "least_change_taken_as_resolved": "45%"}, "Tauc gap": {"bar": "missed, with an error in a change of 23%, against a bar of 9% and 39% for predicting no change", "least_change_taken_as_resolved": "26%"}, "mean bond length": {"bar": "missed, with an error in a change of 2.7% among films, against a bar of 2% and 22% for predicting no change", "least_change_taken_as_resolved": "4%"}, "mean coordination number": {"bar": "missed, with an error in a change of 13% (15% among films), against a bar of 10% and 69% for predicting no change", "least_change_taken_as_resolved": "17%"}}}, "caution": "Some of these results are doubtful; see the notes after them.", "atoms_in_the_cell": {"B": 6, "N": 46, "O": 12, "Si": 36}, "density_g_per_cm3": 2.834, "youngs_modulus_gpa": 198.964, "mean_coordination": 3.833, "mean_bond_length_angstrom": 1.69, "formation_energy_ev_per_atom": -1.338, "static_dielectric_constant": 7.219, "refractive_index": 1.934, "tauc_gap_ev": 4.213, "bulk_modulus_gpa": 134.806, "shear_modulus_gpa": 79.331, "electronic_dielectric_constant": 3.633, "hse06_gap_between_levels_at_gamma_ev": 3.475, "failures": [], "structure_from_the_learned_potential": {"cubic_cell_side_angstrom": 10.39, "positions_angstrom": {"B": [[2.622, 7.588, 9.679], [5.704, 0.924, 8.534], [8.638, 9.125, 8.586], [4.682, 7.427, 8.086], [10.13, 0.856, 8.269], [6.218, 8.148, 2.705]], "N": [[8.739, 3.723, 7.007], [5.029, 5.965, 4.791], [0.049, 1.617, 1.869], [0.647, 5.328, 3.709], [1.28, 8.304, 9.857], [3.573, 7.737, 0.597], [5.448, 8.502, 3.928], [3.282, 5.941, 2.569], [8.708, 3.049, 0.089], [1.07, 4.068, 6.213], [4.516, 10.245, 2.001], [7.775, 2.374, 3.326], [9.912, 9.856, 8.541], [10.084, 1.343, 6.932], [5.76, 2.334, 0.81], [0.273, 1.565, 9.459], [2.468, 1.697, 3.286], [0.923, 10.098, 4.945], [10.223, 5.108, 8.865], [6.534, 4.377, 9.993], [9.757, 6.151, 6.124], [2.823, 1.686, 0.54], [2.958, 1.784, 6.013], [8.262, 5.098, 3.908], [2.319, 0.22, 8.571], [7.885, 8.683, 9.659], [1.875, 7.114, 4.904], [9.627, 9.141, 1.637], [8.522, 10.317, 4.403], [1.877, 9.807, 1.644], [5.524, 7.805, 6.964], [5.813, 4.484, 2.524], [7.701, 6.171, 8.05], [2.296, 3.25, 8.487], [4.955, 0.328, 9.676], [9.321, 5.501, 1.324], [6.061, 4.194, 7.239], [4.995, 0.328, 7.386], [10.116, 2.169, 4.685], [5.525, 0.822, 4.56], [3.604, 8.225, 8.564], [2.406, 6.058, 9.744], [3.386, 9.879, 4.977], [7.324, 7.223, 5.476], [6.774, 1.906, 8.563], [7.268, 8.994, 2.224]], "O": [[8.248, 0.638, 0.476], [0.937, 3.975, 0.307], [3.634, 4.37, 6.245], [5.824, 6.956, 2.197], [8.192, 8.86, 7.29], [1.447, 8.557, 7.065], [5.991, 3.554, 4.846], [7.384, 1.715, 6.032], [4.084, 4.625, 0.56], [1.19, 7.349, 2.039], [5.05, 6.277, 8.76], [9.311, 7.699, 3.886]], "Si": [[4.373, 0.759, 5.9], [9.145, 5.345, 7.564], [0.74, 8.605, 1.105], [0.826, 5.628, 5.396], [1.769, 1.198, 1.893], [8.646, 6.514, 4.813], [4.919, 5.841, 3.08], [9.716, 4.503, 0.08], [3.309, 6.026, 0.801], [7.235, 1.18, 4.491], [9.884, 0.562, 5.324], [2.534, 3.301, 6.761], [8.753, 9.05, 3.162], [3.379, 9.138, 1.421], [1.991, 1.75, 9.385], [5.669, 7.457, 5.277], [8.157, 9.363, 0.729], [7.235, 2.884, 7.144], [7.083, 2.713, 10.071], [3.889, 9.937, 8.529], [1.856, 8.744, 5.511], [9.568, 2.543, 3.101], [1.489, 4.673, 9.303], [7.256, 7.567, 7.14], [1.11, 9.302, 8.508], [6.32, 5.27, 8.588], [9.632, 4.842, 2.801], [7.016, 3.917, 3.605], [4.525, 1.171, 0.718], [1.808, 6.492, 3.25], [5.176, 4.566, 5.819], [9.571, 1.615, 0.385], [4.699, 9.993, 3.717], [10.083, 2.953, 6.236], [5.508, 4.025, 0.937], [2.183, 0.921, 4.676]]}}, "structure_relaxed_by_dft": {"cubic_cell_side_angstrom": 10.387, "positions_angstrom": {"B": [[2.624, 7.578, 9.664], [5.71, 0.908, 8.545], [8.619, 9.178, 8.523], [4.685, 7.436, 8.108], [10.149, 0.877, 8.334], [6.193, 8.155, 2.685]], "N": [[8.725, 3.744, 6.978], [5.046, 5.962, 4.79], [0.004, 1.6, 1.924], [0.63, 5.31, 3.658], [1.275, 8.264, 9.84], [3.578, 7.734, 0.607], [5.454, 8.52, 3.926], [3.292, 5.932, 2.552], [8.707, 3.05, 0.1], [1.08, 4.078, 6.203], [4.521, 10.251, 2.01], [7.743, 2.39, 3.312], [9.911, 9.873, 8.584], [10.105, 1.377, 7.002], [5.773, 2.343, 0.822], [0.297, 1.567, 9.516], [2.465, 1.654, 3.316], [0.907, 10.059, 4.985], [10.226, 5.091, 8.857], [6.555, 4.373, 9.975], [9.767, 6.167, 6.12], [2.822, 1.7, 0.567], [2.925, 1.76, 6.045], [8.307, 5.127, 3.899], [2.313, 0.216, 8.591], [7.781, 8.735, 9.54], [1.863, 7.085, 4.889], [9.604, 9.088, 1.538], [8.644, 0.135, 4.156], [1.874, 9.793, 1.637], [5.517, 7.814, 6.975], [5.839, 4.49, 2.516], [7.712, 6.193, 8.04], [2.298, 3.249, 8.488], [4.942, 0.346, 9.69], [9.211, 5.522, 1.238], [6.062, 4.196, 7.247], [5.002, 0.307, 7.394], [10.129, 2.16, 4.73], [5.469, 0.844, 4.572], [3.598, 8.225, 8.567], [2.424, 6.039, 9.724], [3.371, 9.848, 5.007], [7.316, 7.261, 5.49], [6.79, 1.892, 8.562], [7.253, 8.971, 2.165]], "O": [[8.239, 0.641, 0.486], [0.926, 4.002, 0.337], [3.657, 4.324, 6.208], [5.811, 6.952, 2.2], [8.231, 8.915, 7.197], [1.448, 8.524, 7.077], [6.081, 3.576, 4.852], [7.397, 1.687, 6.046], [4.105, 4.622, 0.556], [1.15, 7.33, 2.046], [5.066, 6.292, 8.784], [9.279, 7.696, 3.847]], "Si": [[4.338, 0.744, 5.939], [9.146, 5.36, 7.563], [0.757, 8.586, 1.069], [0.826, 5.618, 5.382], [1.781, 1.187, 1.91], [8.633, 6.551, 4.873], [4.922, 5.83, 3.077], [9.712, 4.483, 0.058], [3.337, 6.028, 0.769], [7.122, 1.256, 4.508], [9.93, 0.564, 5.45], [2.536, 3.296, 6.766], [8.75, 9.017, 3.038], [3.392, 9.136, 1.419], [2.009, 1.754, 9.402], [5.66, 7.47, 5.286], [8.111, 9.348, 0.64], [7.233, 2.885, 7.161], [7.086, 2.704, 10.065], [3.885, 9.931, 8.549], [1.873, 8.715, 5.531], [9.365, 1.782, 3.274], [1.5, 4.669, 9.308], [7.254, 7.616, 7.174], [1.108, 9.286, 8.516], [6.33, 5.285, 8.587], [9.583, 5.285, 2.764], [7.048, 3.962, 3.575], [4.526, 1.187, 0.736], [1.839, 6.483, 3.227], [5.2, 4.564, 5.818], [9.563, 1.627, 0.404], [4.669, 9.992, 3.72], [10.086, 2.978, 6.26], [5.533, 4.036, 0.921], [2.176, 0.897, 4.708]]}}, "notes_on_the_results": {"known_limit": "Over the 6 cells of amorphous Si₈₆B₁₄ oxynitride with 79% N, 2 of the 35 B atoms have only two neighbours. The learned potential's fast quench often leaves such atoms, so boron's coordination here, and the properties that depend on it, needn't be a real glass's."}, "run_times": ["melt and quench on the learned potential PET-MAD-S 1.6 (with VASP's single points, to correct its pressure), 6 runs (98 to 100 atoms): 7,021 to 7,520 s each on 4 vCPUs (AMD EPYC).", "r²SCAN+rVV10 relaxation in VASP, 6 runs (98 to 100 atoms): 229 to 804 s each on 16 vCPUs (AMD EPYC, Intel Xeon).", "r²SCAN response to a field in VASP, 4 runs (100 atoms): 799 to 940 s each on 16 vCPUs (AMD EPYC).", "r²SCAN+rVV10 force constants in VASP, 4 runs (100 atoms): 348 to 524 s each on 16 vCPUs (AMD EPYC, Intel Xeon).", "r²SCAN+rVV10 elastic constants in VASP, 6 runs (98 to 100 atoms): 502 to 745 s each on 16 vCPUs (AMD EPYC, Intel Xeon).", "HSE06 levels in VASP, 4 runs (100 atoms): 111 to 133 s each on 16 vCPUs (AMD EPYC).", "r²SCAN optical spectrum in VASP, 4 runs (100 atoms): 405 to 610 s each on 16 vCPUs (AMD EPYC, Intel Xeon)."]}